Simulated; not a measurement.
{"formula": "CaRh2Ga2", "space_group": "P4/mbm", "property": "orbital make-up of the electronic states", "method": {"name": "r²SCAN, with Löwdin's projections of the states", "program": "our DFT code", "known_error": "In our tests on 61 crystals, our DFT code and VASP agreed within 0.05 eV on a centre and 1 point on a share nine times in ten, but another choice of orbitals often changes a share by 10 to 60% of itself, and typically moves a centre by 0.1 eV, or by 0.3 for an early metal's d and 0.7 for a metal's p."}, "notes": ["Our DFT code projects the states on free atoms' orbitals, made orthogonal by Löwdin's method, and our own script averages over energy, so counts and shares are approximate.", "A shell's centre is the mean energy of the middle 80% of its filled states, over all its element's atoms, and its marks are the means around their 10% and 90% points. Its count includes its share of the bonds, so a formally empty shell has one too.", "Energies are from the Fermi level, and states are counted down to −12 eV, or −17 for Ga 4s and Ga 4p. A shell may have gaps between its marks, so its centre is a mean and needn't be a level. Weight in a distant band can pull a mark far out, and the centre too.", "Densities of states are of both spins, and are converged to about 5%, except beside narrow peaks and in dips. Those at the Fermi level are averaged over about 0.1 eV, so beside a steep edge they take in its tail.", "The rest of the states lies in shells that aren't named, such as most elements' outer s, or in no orbital, as between the atoms. Most metals' empty p shells aren't projected on, so their neighbours' counts and shares take in part of that weight.", "The empty d shell of Ca is projected on for the shares, and not for the counts.", "The d shell of Ca is wide enough to take in part of the neighbours' states, so its weight at the Fermi level can be too high."], "caution": "The crystal's structure or ground state is in some doubt; see the notes after the results.", "structure": {"cell": {"a": 7.418, "c": 2.918}, "sites": [["Ca", "2a", 0, 0, 0], ["Rh", "4h", 0.1688, 0.6688, 0.5], ["Ga", "4g", 0.3738, 0.8738, 0]], "relaxed_in": "r²SCAN", "starting_structure": "a calculated one from the Open Quantum Materials Database"}, "values": {"filled_shells": {"Rh 4d": {"electrons_per_atom": 8.5, "centre_eV": -2.55, "lower_mark_eV": -4.4, "upper_mark_eV": -1.3}, "Ga 4s": {"electrons_per_atom": 1.1, "centre_eV": -7.27, "lower_mark_eV": -9.6, "upper_mark_eV": -3.4}, "Ga 4p": {"electrons_per_atom": 2.2, "centre_eV": -3.64, "lower_mark_eV": -7.4, "upper_mark_eV": -1.0}}, "states_at_the_fermi_level_per_eV_per_atom": 0.32, "mean_states_per_eV_per_atom_in_ranges_from_the_fermi_level": {"−1.5 to 0 eV": 0.5, "−0.3 to 0 eV": 0.29, "0 to 0.3 eV": 0.34, "0 to 1.5 eV": 0.39}, "shares_at_the_fermi_level_percent": {"Rh 4d": 44, "Ga 4p": 33, "Ca 3d": 10, "Ga 4s": 3, "the rest": 9}, "states_at_the_fermi_level_per_eV_per_atom_of_its_element": {"Ca 3d": 0.17, "Rh 4d": 0.35, "Ga 4s": 0.027, "Ga 4p": 0.27}}, "ground_state": {"method": "r²SCAN", "program": "our DFT code", "energy_above_hull_meV_per_atom": 88, "magnetic_order": "none"}, "notes_on_the_results": {"notes": ["Within 1.5 eV of the Fermi level the density of states, per eV and atom and averaged over about 0.1 eV, is highest (1.55) at the lower end of that range. Within 1.5 eV of the Fermi level it is lowest (0.25) at −0.40 eV.", "The remaining notes are on the crystal's structure and ground state.", "The crystal lies 88 meV per atom above another structure of this formula, one from OQMD in space group I4/mmm."]}, "run_times": {"this_property": ["Our DFT code, r²SCAN single point with density of states, 2 runs (10 atoms, 300 k-points, 1,782-point k-mesh for the density of states): 35 to 36 s each on 16 vCPUs (Intel Xeon).", "Of these, the runs added for the analysis of the shells (methods run: r²SCAN) used 9.3 vCPU-minutes.", "Of these, the runs added for the analysis of the Fermi level (methods run: r²SCAN) used 9.6 vCPU-minutes.", "A calculation may also rest on runs that weren't added for it."]}}